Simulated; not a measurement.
{"formula": "Na2V(SO4)F3", "space_group": "P-1", "property": "magnetic ordering temperature, exchange couplings and magnons", "method": {"name": "r²SCAN+U (U = 1 eV on V) fit to collinear orders' energies, with a classical Monte Carlo", "program": "The DFT code and UppASD 6.0.2", "known_error": "On oxides and fluorides with a U it was mostly too low, and came within a quarter of the measured ordering temperature for 7 of 9 in our first test but only 1 of 11 in a second, where it gave 0.1 to 2 times the measured one, and it was far too high for a ferromagnetic iodide."}, "notes": ["These values belong to the calculated collinear order, which may well not be the real one, and another order would have others.", "The couplings are from the energies of collinear orders, with the relaxed crystal held. 14 runs were made, in cells of up to 44 atoms. The k-meshes have 18 to 36 points.", "The model leaves out anisotropy, which can hold a collinear order against a small gain.", "The Curie–Weiss temperature is much rougher than an ordering temperature, and can have the wrong sign where couplings compete.", "A coupling's neighbours are the number of such pairs that an atom of its first site has, on average.", "With the same couplings, quantum spins S would have mean-field and Curie–Weiss temperatures (S + 1)/S times as large as these classical ones.", "With a U the couplings and magnons may still be too strong. Classical spins order too low, which can hide that in the temperature.", "An element's sites are numbered as they come in the structure.", "The remaining notes are on the crystal's structure and ground state.", "In our tests on oxides, the gap in r²SCAN with a U missed measured ones by 0.5 eV on average, and was about as often too wide as too narrow.", "r²SCAN+U can choose the wrong magnetic order, or give one to a crystal that really has none."], "caution": "Some of these results are doubtful; see the notes after them.", "values": {"curie_temperature_K": null, "mean_field_temperature_K": null, "curie_weiss_temperature_K": -19, "model_keeps_the_order": false, "magnon_bandwidth_meV": null, "mean_spins_with_what_they_induce_μB": {"V1": 2.0, "V2": 2.0}, "chief_couplings": [{"pair": "V1–V2", "distance_Å": 3.79, "neighbours": 2, "spins": "opposed", "J_meV": -2.75}, {"pair": "V1–V2", "distance_Å": 5.8, "neighbours": 2, "spins": "opposed", "J_meV": 0.24}, {"pair": "V1–V1", "distance_Å": 6.34, "neighbours": 2, "spins": "parallel", "J_meV": 0.01}, {"pair": "V1–V1", "distance_Å": 6.41, "neighbours": 2, "spins": "parallel", "J_meV": 0.01}, {"pair": "V2–V2", "distance_Å": 6.34, "neighbours": 2, "spins": "parallel", "J_meV": 0.02}]}, "structure": {"cell": {"a": 6.336, "b": 6.408, "c": 7.411, "alpha": 66, "beta": 89.4, "gamma": 85.65}, "sites": [["Na", "2i", 0.2945, 0.3191, 0.2004], ["Na", "2i", 0.4647, 0.2244, 0.7139], ["V", "1a", 0, 0, 0], ["V", "1g", 0, 0.5, 0.5], ["S", "2i", 0.228, 0.7084, 0.7735], ["O", "2i", 0.0472, 0.7068, 0.6466], ["O", "2i", 0.1276, 0.7335, 0.9508], ["O", "2i", 0.3593, 0.8965, 0.6683], ["O", "2i", 0.355, 0.4885, 0.8491], ["F", "2i", 0.0781, 0.2263, 0.7333], ["F", "2i", 0.2651, 0.0218, 0.1066], ["F", "2i", 0.2871, 0.4956, 0.4231]], "relaxed_in": "r²SCAN+U (U = 1 eV on V)", "starting_structure": "a calculated one from the Materials Cloud three-dimensional crystals database, as copied in the data set Massive Atomic Diversity"}, "ground_state": {"method": "r²SCAN+U", "program": "dft", "energy_above_hull_meV_per_atom": 0, "magnetic_order": "ferrimagnetic"}, "notes_on_the_results": {"notes": ["They are fitted to E = −Σ J e·e over pairs of unit vectors, so a positive J favours parallel spins. There are 7 couplings, out to 7.2 Å, which take in those of longer bonds. Of the couplings, 2 are too small to tell from none, and taken as none. The fit misses the energies by 0.00 meV per spin, where those energies span 6.0 meV per spin. One of the orders lies 0.48 meV per spin below the calculated order.", "All of one atom's couplings add up to: V1 +5.05, V2 +5.05 meV. In such a sum each counts as positive where it favours this order. In the model, parallel spins lie 5.0 meV per spin above this order, with the structure held.", "Cooled in UppASD, the model ends in another collinear order, 0.48 meV per spin below this order. That gain is 16.0% of the cooled state's energy. In that state the V1–V2 pairs at 5.80 Å that are opposed in this order have a mean cosine of +1.00, and the V1–V1 pairs at 6.41 Å that are parallel in this order have a mean cosine of −1.00.", "In a classical Monte Carlo (UppASD) the cooled state orders at 7.4 K, against 23 K in mean field. Since that state isn't the collinear order that was calculated, neither of its temperatures is given as a value. In one direction its order has next to no stiffness, since its layers or chains are hardly coupled or since couplings cancel, and a lone layer or chain of such spins never quite orders. So the Monte Carlo's figure is only an estimate: the temperature at which the order spreads across the finite sample that was simulated, or across one of its layers. Whether and where the real crystal orders would depend on its anisotropy and on quantum fluctuations, which are left out.", "The remaining notes are on the crystal's structure and ground state.", "Its opposed V moments are equal, as in an antiferromagnet, and it counts as ferrimagnetic only because no symmetry relates their sites."]}, "run_times": {"this_property": ["r²SCAN+U single point, 14 runs (spin-polarised): from 14 s to 30 s (both of those: 44 atoms, 18 k-points) on 16 vCPUs (AMD EPYC), summing to 4.9 min.", "UppASD, classical Heisenberg Monte Carlo temperature scan with the model's ground state (2 spins and 7 couplings per cell, supercells of some thousands of spins): 36 s on 16 vCPUs (AMD EPYC).", "Together these used 88 vCPU-minutes."]}}